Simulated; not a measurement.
{"material": "amorphous Zn₀.₆Sc₀.₄O₁.₀₃N₀.₁₁ on GaN", "family": "amorphous insulators on GaN and silicon carbide", "design": {"channel": "GaN", "host": "Zn", "guest": "Sc", "share": 0.4, "nitrogen": 0.1}, "what": "one periodic stack of amorphous Zn₀.₆Sc₀.₄O₁.₀₃N₀.₁₁ and GaN(0001), with two interfaces", "formula": "Ga120Sc24Zn36H18N128O69", "method": "Quenched from the melt with the learned potential PET-MAD, and partly relaxed in r²SCAN with the channel's inner planes held. The barriers use this stack's line-up, HSE06 edges for the channel, and dielectric-dependent PBE0 edges for the vibrating glass. The channel is two mirrored halves, whose backs are capped with hydrogen and face each other across a gap.", "check_against_measurements": {"summary": "Barriers for holes were compared with 18 photoemission values from three groups, mostly of simple oxides on GaN. A change of insulator within one group's values was 0.63 eV off, against 1.03 eV for predicting no change, but among the metal oxides alone it was hardly better than predicting no change. Barriers for electrons failed the same check (1.6 eV off, no better than no change), and oxynitrides, the interface's own dipole and the other properties are unchecked.", "properties": {"barrier for holes": {"bar": "missed, with an error in a change of 0.63 eV, where 0.5 was allowed and predicting no change gives 1.03", "least_change_taken_as_resolved": "0.65 eV"}}, "failed": {"barrier for electrons": "an error in a change of 1.63 eV, against a bar of 0.50 and 1.60 for predicting no change"}}, "known_limit": "Against 12 measured cases on GaN and SiC, ten of this method's conduction edges were within about 0.8 eV, as often high as low. MgO's was about 3 eV too low, and that of an oxide of Al and Ti 1.5 eV too high. So a change in the barrier for electrons between insulators was no better than predicting none.", "caveats": ["By our own rule, a cell is partly crystallised if its cations' strongest Bragg peak is over half a perfect crystal's. Glassy ones have 0.15 to 0.4 of it, and some lie between.", "The hybrid's gaps of these glasses can miss those of real films by about 2 eV either way. Silica's is 9.9 eV against a measured 8.9 (Afanas'ev and Stesmans, 2000), and MgO's barriers on GaN are 2.3 eV for holes and 0.1 for electrons, against a measured 1.2 and 2.8 (Supardan and colleagues, 2019)."], "against_photoemission": "This very pair wasn't compared. In the check's ZnO on GaN, the barrier for holes is 0.71 eV below one group's measured value. Nitrogen moves the valence edge, and this design may miss by another amount.", "quench_ps": 13.8, "partly_crystallised": false, "strongest_bragg_peak_of_the_cations": 0.33, "barriers_ev": {"electrons": -0.076, "holes": 0.6}, "r2scan_gap_at_one_k_point_ev": 2.165, "largest_force_left_ev_angstrom": 0.02, "structure_from_learned_potential": {"lattice_angstrom": [[9.567, 5.524, 0.0], [-9.567, 5.524, 0.0], [0.0, 0.0, 46.676]], "sites_fractional": [["Ga", 0.0038, 0.5043, 0.6013], ["Ga", 0.1667, 0.8372, 0.599], ["Ga", 0.0001, 0.003, 0.5997], ["Ga", 0.1688, 0.3362, 0.6022], ["Ga", 0.3345, 0.6693, 0.6014], ["Ga", 0.3376, 0.1684, 0.6014], ["Ga", 0.5018, 0.5026, 0.6031], ["Ga", 0.6671, 0.8347, 0.6009], ["Ga", 0.5051, 0.0048, 0.6001], ["Ga", 0.6705, 0.3396, 0.6012], ["Ga", 0.8348, 0.6711, 0.6009], ["Ga", 0.8363, 0.1721, 0.6014], ["N", 0.1687, 0.6698, 0.5873], ["N", 0.3364, 0.0013, 0.5865], ["N", 0.1686, 0.1701, 0.5876], ["N", 0.3342, 0.5023, 0.588], ["N", 0.501, 0.8348, 0.5875], ["N", 0.5032, 0.3375, 0.5873], ["N", 0.6678, 0.6688, 0.5875], ["N", 0.833, 0.0036, 0.5874], ["N", 0.6711, 0.1727, 0.5873], ["N", 0.8379, 0.5057, 0.5877], ["N", 0.9994, 0.8364, 0.5865], ["N", 0.0031, 0.3372, 0.5879], ["Ga", 0.1671, 0.6667, 0.5454], ["Ga", 0.3341, 0.0008, 0.5451], ["Ga", 0.1674, 0.1676, 0.5458], ["Ga", 0.3337, 0.5, 0.5461], ["Ga", 0.4999, 0.8331, 0.5455], ["Ga", 0.5003, 0.3341, 0.5459], ["Ga", 0.6663, 0.6663, 0.5458], ["Ga", 0.8331, 0.0005, 0.5455], ["Ga", 0.6675, 0.1678, 0.5455], ["Ga", 0.8339, 0.5007, 0.5457], ["Ga", 0.9995, 0.8334, 0.545], ["Ga", 0.0008, 0.3337, 0.5458], ["N", 0.0, 0.5, 0.5318], ["N", 0.1667, 0.8333, 0.5318], ["N", 0.0, 0.0, 0.5318], ["N", 0.1667, 0.3333, 0.5318], ["N", 0.3333, 0.6667, 0.5318], ["N", 0.3333, 0.1667, 0.5318], ["N", 0.5, 0.5, 0.5318], ["N", 0.6667, 0.8333, 0.5318], ["N", 0.5, 0.0, 0.5318], ["N", 0.6667, 0.3333, 0.5318], ["N", 0.8333, 0.6667, 0.5318], ["N", 0.8333, 0.1667, 0.5318], ["Ga", 0.0, 0.5, 0.4898], ["Ga", 0.1667, 0.8333, 0.4898], ["Ga", 0.0, 0.0, 0.4898], ["Ga", 0.1667, 0.3333, 0.4898], ["Ga", 0.3333, 0.6667, 0.4898], ["Ga", 0.3333, 0.1667, 0.4898], ["Ga", 0.5, 0.5, 0.4898], ["Ga", 0.6667, 0.8333, 0.4898], ["Ga", 0.5, 0.0, 0.4898], ["Ga", 0.6667, 0.3333, 0.4898], ["Ga", 0.8333, 0.6667, 0.4898], ["Ga", 0.8333, 0.1667, 0.4898], ["N", 0.1667, 0.6667, 0.4761], ["N", 0.3333, 1.0, 0.4761], ["N", 0.1667, 0.1667, 0.4761], ["N", 0.3333, 0.5, 0.4761], ["N", 0.5, 0.8333, 0.4761], ["N", 0.5, 0.3333, 0.4761], ["N", 0.6667, 0.6667, 0.4761], ["N", 0.8333, 1.0, 0.4761], ["N", 0.6667, 0.1667, 0.4761], ["N", 0.8333, 0.5, 0.4761], ["N", 0.0, 0.8333, 0.4761], ["N", 1.0, 0.3333, 0.4761], ["Ga", 0.1667, 0.6667, 0.4342], ["Ga", 0.3333, 1.0, 0.4342], ["Ga", 0.1667, 0.1667, 0.4342], ["Ga", 0.3333, 0.5, 0.4342], ["Ga", 0.5, 0.8333, 0.4342], ["Ga", 0.5, 0.3333, 0.4342], ["Ga", 0.6667, 0.6667, 0.4342], ["Ga", 0.8333, 1.0, 0.4342], ["Ga", 0.6667, 0.1667, 0.4342], ["Ga", 0.8333, 0.5, 0.4342], ["Ga", 0.0, 0.8333, 0.4342], ["Ga", 1.0, 0.3333, 0.4342], ["N", 0.0, 0.5, 0.4205], ["N", 0.1667, 0.8333, 0.4205], ["N", 0.0, 0.0, 0.4205], ["N", 0.1667, 0.3333, 0.4205], ["N", 0.3333, 0.6667, 0.4205], ["N", 0.3333, 0.1667, 0.4205], ["N", 0.5, 0.5, 0.4205], ["N", 0.6667, 0.8333, 0.4205], ["N", 0.5, 0.0, 0.4205], ["N", 0.6667, 0.3333, 0.4205], ["N", 0.8333, 0.6667, 0.4205], ["N", 0.8333, 0.1667, 0.4205], ["Ga", 0.0, 0.5, 0.3785], ["Ga", 0.1667, 0.8333, 0.3785], ["Ga", 0.0, 0.0, 0.3785], ["Ga", 0.1667, 0.3333, 0.3785], ["Ga", 0.3333, 0.6667, 0.3785], ["Ga", 0.3333, 0.1667, 0.3785], ["Ga", 0.5, 0.5, 0.3785], ["Ga", 0.6667, 0.8333, 0.3785], ["Ga", 0.5, 0.0, 0.3785], ["Ga", 0.6667, 0.3333, 0.3785], ["Ga", 0.8333, 0.6667, 0.3785], ["Ga", 0.8333, 0.1667, 0.3785], ["N", 0.1667, 0.6667, 0.3648], ["N", 0.3333, 1.0, 0.3648], ["N", 0.1667, 0.1667, 0.3648], ["N", 0.3333, 0.5, 0.3648], ["N", 0.5, 0.8333, 0.3648], ["N", 0.5, 0.3333, 0.3648], ["N", 0.6667, 0.6667, 0.3648], ["N", 0.8333, 1.0, 0.3648], ["N", 0.6667, 0.1667, 0.3648], ["N", 0.8333, 0.5, 0.3648], ["N", 0.0, 0.8333, 0.3648], ["N", 1.0, 0.3333, 0.3648], ["H", 0.3333, 1.0, 0.343], ["H", 0.1667, 0.1667, 0.343], ["H", 0.3333, 0.5, 0.343], ["H", 0.5, 0.8333, 0.343], ["H", 0.6667, 0.6667, 0.343], ["H", 0.6667, 0.1667, 0.343], ["H", 0.8333, 0.5, 0.343], ["H", 0.0, 0.8333, 0.343], ["H", 1.0, 0.3333, 0.343], ["Ga", 0.0191, 0.5036, 0.0011], ["Ga", 0.165, 0.8359, 0.0011], ["Ga", 0.0037, 0.0082, 0.9985], ["Ga", 0.1675, 0.3505, 0.0001], ["Ga", 0.319, 0.6514, 0.001], ["Ga", 0.3397, 0.1778, 0.0012], ["Ga", 0.5064, 0.5032, 0.9978], ["Ga", 0.6673, 0.8349, 0.9973], ["Ga", 0.4895, 0.9927, 0.9968], ["Ga", 0.6725, 0.333, 0.0017], ["Ga", 0.8317, 0.665, 0.9992], ["Ga", 0.8335, 0.1657, 0.999], ["N", 0.1696, 0.6757, 0.0163], ["N", 0.332, 0.0044, 0.0134], ["N", 0.1696, 0.1783, 0.0126], ["N", 0.3432, 0.5002, 0.0147], ["N", 0.4938, 0.8267, 0.0109], ["N", 0.5097, 0.3408, 0.0144], ["N", 0.6692, 0.6709, 0.0128], ["N", 0.8323, 0.9998, 0.0127], ["N", 0.6621, 0.1587, 0.0125], ["N", 0.8439, 0.5027, 0.0123], ["N", 0.9968, 0.8356, 0.0132], ["N", 0.9936, 0.3277, 0.0155], ["Ga", 0.167, 0.6681, 0.0569], ["Ga", 0.3338, 0.0004, 0.0553], ["Ga", 0.1665, 0.1682, 0.055], ["Ga", 0.3351, 0.4996, 0.056], ["Ga", 0.4995, 0.8326, 0.0542], ["Ga", 0.5013, 0.335, 0.0558], ["Ga", 0.6667, 0.6675, 0.0548], ["Ga", 0.8333, 0.9998, 0.0548], ["Ga", 0.666, 0.1648, 0.0548], ["Ga", 0.8355, 0.5011, 0.0551], ["Ga", 0.9993, 0.8337, 0.0551], ["Ga", 0.9988, 0.3318, 0.0564], ["N", 0.0, 0.5, 0.0694], ["N", 0.1667, 0.8333, 0.0694], ["N", 0.0, 0.0, 0.0694], ["N", 0.1667, 0.3333, 0.0694], ["N", 0.3333, 0.6667, 0.0694], ["N", 0.3333, 0.1667, 0.0694], ["N", 0.5, 0.5, 0.0694], ["N", 0.6667, 0.8333, 0.0694], ["N", 0.5, 0.0, 0.0694], ["N", 0.6667, 0.3333, 0.0694], ["N", 0.8333, 0.6667, 0.0694], ["N", 0.8333, 0.1667, 0.0694], ["Ga", 0.0, 0.5, 0.1113], ["Ga", 0.1667, 0.8333, 0.1113], ["Ga", 0.0, 0.0, 0.1113], ["Ga", 0.1667, 0.3333, 0.1113], ["Ga", 0.3333, 0.6667, 0.1113], ["Ga", 0.3333, 0.1667, 0.1113], ["Ga", 0.5, 0.5, 0.1113], ["Ga", 0.6667, 0.8333, 0.1113], ["Ga", 0.5, 0.0, 0.1113], ["Ga", 0.6667, 0.3333, 0.1113], ["Ga", 0.8333, 0.6667, 0.1113], ["Ga", 0.8333, 0.1667, 0.1113], ["N", 0.1667, 0.6667, 0.125], ["N", 0.3333, 1.0, 0.125], ["N", 0.1667, 0.1667, 0.125], ["N", 0.3333, 0.5, 0.125], ["N", 0.5, 0.8333, 0.125], ["N", 0.5, 0.3333, 0.125], ["N", 0.6667, 0.6667, 0.125], ["N", 0.8333, 1.0, 0.125], ["N", 0.6667, 0.1667, 0.125], ["N", 0.8333, 0.5, 0.125], ["N", 0.0, 0.8333, 0.125], ["N", 1.0, 0.3333, 0.125], ["Ga", 0.1667, 0.6667, 0.1669], ["Ga", 0.3333, 1.0, 0.1669], ["Ga", 0.1667, 0.1667, 0.1669], ["Ga", 0.3333, 0.5, 0.1669], ["Ga", 0.5, 0.8333, 0.1669], ["Ga", 0.5, 0.3333, 0.1669], ["Ga", 0.6667, 0.6667, 0.1669], ["Ga", 0.8333, 1.0, 0.1669], ["Ga", 0.6667, 0.1667, 0.1669], ["Ga", 0.8333, 0.5, 0.1669], ["Ga", 0.0, 0.8333, 0.1669], ["Ga", 1.0, 0.3333, 0.1669], ["N", 0.0, 0.5, 0.1806], ["N", 0.1667, 0.8333, 0.1806], ["N", 0.0, 0.0, 0.1806], ["N", 0.1667, 0.3333, 0.1806], ["N", 0.3333, 0.6667, 0.1806], ["N", 0.3333, 0.1667, 0.1806], ["N", 0.5, 0.5, 0.1806], ["N", 0.6667, 0.8333, 0.1806], ["N", 0.5, 0.0, 0.1806], ["N", 0.6667, 0.3333, 0.1806], ["N", 0.8333, 0.6667, 0.1806], ["N", 0.8333, 0.1667, 0.1806], ["Ga", 0.0, 0.5, 0.2226], ["Ga", 0.1667, 0.8333, 0.2226], ["Ga", 0.0, 0.0, 0.2226], ["Ga", 0.1667, 0.3333, 0.2226], ["Ga", 0.3333, 0.6667, 0.2226], ["Ga", 0.3333, 0.1667, 0.2226], ["Ga", 0.5, 0.5, 0.2226], ["Ga", 0.6667, 0.8333, 0.2226], ["Ga", 0.5, 0.0, 0.2226], ["Ga", 0.6667, 0.3333, 0.2226], ["Ga", 0.8333, 0.6667, 0.2226], ["Ga", 0.8333, 0.1667, 0.2226], ["N", 0.1667, 0.6667, 0.2363], ["N", 0.3333, 1.0, 0.2363], ["N", 0.1667, 0.1667, 0.2363], ["N", 0.3333, 0.5, 0.2363], ["N", 0.5, 0.8333, 0.2363], ["N", 0.5, 0.3333, 0.2363], ["N", 0.6667, 0.6667, 0.2363], ["N", 0.8333, 1.0, 0.2363], ["N", 0.6667, 0.1667, 0.2363], ["N", 0.8333, 0.5, 0.2363], ["N", 0.0, 0.8333, 0.2363], ["N", 1.0, 0.3333, 0.2363], ["H", 0.3333, 1.0, 0.2581], ["H", 0.1667, 0.1667, 0.2581], ["H", 0.3333, 0.5, 0.2581], ["H", 0.5, 0.8333, 0.2581], ["H", 0.6667, 0.6667, 0.2581], ["H", 0.6667, 0.1667, 0.2581], ["H", 0.8333, 0.5, 0.2581], ["H", 0.0, 0.8333, 0.2581], ["H", 1.0, 0.3333, 0.2581], ["Zn", 0.9881, 0.3445, 0.664], ["Zn", 0.7178, 0.3431, 0.8828], ["Sc", 0.8166, 0.6007, 0.8235], ["O", 0.6627, 0.9973, 0.6889], ["Zn", 0.1133, 0.8338, 0.842], ["O", 0.8413, 0.6805, 0.6415], ["O", 0.881, 0.4979, 0.7387], ["O", 0.8432, 0.1764, 0.6415], ["O", 0.3117, 0.9504, 0.8484], ["Zn", 0.595, 0.7351, 0.8343], ["N", 0.8895, 0.8619, 0.9088], ["Zn", 0.9321, 0.9649, 0.7201], ["Zn", 0.1191, 0.6504, 0.7872], ["Zn", 0.8731, 0.6585, 0.7204], ["O", 0.6764, 0.439, 0.8509], ["O", 0.5076, 0.6805, 0.689], ["O", 0.771, 0.3892, 0.806], ["N", 0.4655, 0.9829, 0.9555], ["Zn", 0.0261, 0.8905, 0.7813], ["O", 0.8066, 0.0695, 0.8331], ["O", 0.18, 0.5143, 0.8639], ["Sc", 0.7343, 0.7792, 0.7677], ["Zn", 0.9308, 0.3809, 0.8278], ["Sc", 0.7822, 0.1352, 0.7205], ["O", 0.8635, 0.4578, 0.9134], ["Sc", 0.2702, 0.5236, 0.825], ["O", 0.1995, 0.6731, 0.7477], ["Zn", 0.3433, 0.7122, 0.8813], ["O", 0.5288, 0.5192, 0.9585], ["O", 0.919, 0.815, 0.7452], ["Zn", 0.0726, 0.2995, 0.8678], ["Zn", 0.0608, 0.5496, 0.7179], ["Zn", 0.4981, 0.3338, 0.6562], ["N", 0.1641, 0.4997, 0.974], ["O", 0.4559, 0.5345, 0.8345], ["Zn", 0.2012, 0.1065, 0.9437], ["Zn", 0.2909, 0.8686, 0.934], ["O", 0.6894, 0.5424, 0.6997], ["O", 0.4726, 0.8746, 0.7441], ["O", 0.8127, 0.6548, 0.9583], ["O", 0.5197, 0.2235, 0.6901], ["O", 0.8036, 0.3037, 0.6926], ["O", 0.7331, 0.0489, 0.9064], ["O", 0.1544, 0.8383, 0.6387], ["O", 0.3688, 0.2109, 0.9623], ["Zn", 0.3331, 0.1175, 0.702], ["Sc", 0.6692, 0.3529, 0.7171], ["N", 0.5041, 0.5075, 0.6434], ["O", 0.8989, 0.207, 0.7662], ["Sc", 0.9836, 0.8223, 0.9431], ["N", 0.2156, 0.6978, 0.9093], ["O", 0.1796, 0.2393, 0.7499], ["Sc", 0.4009, 0.7012, 0.7691], ["O", 0.9657, 0.6603, 0.8616], ["Zn", 0.5021, 0.5031, 0.7191], ["Zn", 0.8197, 0.7134, 0.8813], ["Zn", 0.6631, 0.1795, 0.6624], ["O", 0.0192, 0.7372, 0.8046], ["Sc", 0.4058, 0.1123, 0.882], ["Zn", 0.8495, 0.515, 0.6596], ["O", 0.8994, 0.3349, 0.8664], ["Zn", 0.5107, 0.0548, 0.7601], ["O", 0.5043, 0.3658, 0.7475], ["Sc", 0.857, 0.3679, 0.7702], ["O", 0.5514, 0.2708, 0.9093], ["Zn", 0.1947, 0.5842, 0.9399], ["O", 0.702, 0.6078, 0.7906], ["O", 0.3873, 0.2501, 0.8598], ["Sc", 0.3403, 0.509, 0.6651], ["Sc", 0.8248, 0.0045, 0.6634], ["Zn", 0.6124, 0.9748, 0.9379], ["Sc", 0.8994, 0.056, 0.9276], ["O", 0.4323, 0.2783, 0.8013], ["O", 0.0018, 0.6695, 0.6885], ["Sc", 0.7531, 0.0311, 0.7915], ["O", 0.6695, 0.8374, 0.641], ["O", 0.7739, 0.7482, 0.8428], ["Zn", 0.8346, 0.3213, 0.9411], ["Sc", 0.6412, 0.4632, 0.9363], ["O", 0.0774, 0.9952, 0.8487], ["Sc", 0.322, 0.1824, 0.7628], ["O", 0.6823, 0.8613, 0.9569], ["O", 0.3131, 0.7244, 0.8073], ["O", 0.3413, 0.0378, 0.7404], ["O", 0.0121, 0.5114, 0.6416], ["O", 0.9929, 0.0007, 0.64], ["Zn", 0.8947, 0.9526, 0.8348], ["Sc", 0.0271, 0.55, 0.8851], ["Zn", 0.5047, 0.1673, 0.9459], ["O", 0.3295, 0.6696, 0.6417], ["Zn", 0.299, 0.8441, 0.7243], ["Zn", 0.1714, 0.6892, 0.6603], ["O", 0.5686, 0.0739, 0.8003], ["Sc", 0.2409, 0.1667, 0.8287], ["O", 0.686, 0.3527, 0.6411], ["O", 0.2371, 0.0144, 0.9099], ["N", 0.0164, 0.012, 0.9583], ["O", 0.6816, 0.3332, 0.9618], ["O", 0.6363, 0.5777, 0.9007], ["O", 0.143, 0.0611, 0.6938], ["Zn", 0.7353, 0.0985, 0.868], ["Sc", 0.1502, 0.2725, 0.7098], ["Zn", 0.5846, 0.8303, 0.7175], ["O", 0.1266, 0.4417, 0.6964], ["O", 0.3433, 0.3737, 0.6954], ["O", 0.6796, 0.2154, 0.7454], ["O", 0.1661, 0.3331, 0.6432], ["N", 0.3399, 0.1596, 0.6414], ["O", 0.4965, 0.8104, 0.8576], ["Sc", 0.1023, 0.304, 0.7832], ["O", 0.8541, 0.1806, 0.9586], ["Sc", 0.6673, 0.6687, 0.666], ["O", 0.8799, 0.9424, 0.7924], ["Zn", 0.4934, 0.8427, 0.6624], ["Zn", 0.5205, 0.4599, 0.8661], ["Sc", 0.4458, 0.91, 0.8282], ["Zn", 0.0662, 0.0057, 0.8899], ["Zn", 0.1764, 0.162, 0.6536], ["O", 0.3224, 0.8535, 0.6838], ["Zn", 0.3423, 0.9964, 0.6545], ["O", 0.5377, 0.642, 0.7501], ["O", 0.9456, 0.1351, 0.6995], ["Sc", 0.5835, 0.2589, 0.8241], ["O", 0.1879, 0.0572, 0.7922], ["O", 0.1512, 0.2893, 0.8265], ["O", 0.5859, 0.1441, 0.8588], ["Zn", 0.6893, 0.7282, 0.9322], ["O", 0.5178, 0.0105, 0.6399], ["O", 0.3143, 0.4869, 0.7832], ["O", 0.7523, 0.9472, 0.7419], ["Sc", 0.5005, 0.4775, 0.7837], ["O", 0.5931, 0.8208, 0.7954], ["O", 0.0485, 0.1757, 0.898], ["N", 0.0506, 0.4524, 0.796], ["O", 0.8424, 0.8454, 0.6858], ["Sc", 0.0064, 0.8452, 0.6652], ["O", 0.1412, 0.8074, 0.9618]]}, "structure_after_r2scan": {"lattice_angstrom": [[9.567, 5.524, 0.0], [-9.567, 5.524, 0.0], [0.0, 0.0, 46.676]], "sites_fractional": [["Ga", 0.0018, 0.501, 0.6015], ["Ga", 0.1646, 0.8338, 0.5992], ["Ga", 0.9979, 0.9996, 0.6], ["Ga", 0.1666, 0.333, 0.6023], ["Ga", 0.3326, 0.666, 0.6015], ["Ga", 0.3354, 0.1643, 0.6016], ["Ga", 0.4995, 0.4989, 0.6032], ["Ga", 0.6652, 0.8313, 0.6012], ["Ga", 0.5032, 0.0012, 0.6002], ["Ga", 0.6688, 0.3364, 0.6012], ["Ga", 0.8328, 0.6681, 0.601], ["Ga", 0.8344, 0.1687, 0.6016], ["N", 0.1669, 0.6667, 0.5875], ["N", 0.3346, 0.9978, 0.5867], ["N", 0.1666, 0.1669, 0.5877], ["N", 0.3323, 0.4993, 0.5881], ["N", 0.4994, 0.8318, 0.5876], ["N", 0.5014, 0.334, 0.5875], ["N", 0.666, 0.666, 0.5876], ["N", 0.8311, 0.0005, 0.5876], ["N", 0.6693, 0.1695, 0.5875], ["N", 0.8363, 0.5029, 0.5878], ["N", 0.9977, 0.8337, 0.5867], ["N", 0.0011, 0.3342, 0.588], ["Ga", 0.1669, 0.6664, 0.5456], ["Ga", 0.3338, 0.0002, 0.5453], ["Ga", 0.1671, 0.1673, 0.5458], ["Ga", 0.3334, 0.4997, 0.5461], ["Ga", 0.4998, 0.8329, 0.5457], ["Ga", 0.5002, 0.3338, 0.5459], ["Ga", 0.6662, 0.6661, 0.5458], ["Ga", 0.8327, 0.0001, 0.5456], ["Ga", 0.6672, 0.1674, 0.5456], ["Ga", 0.8337, 0.5005, 0.5457], ["Ga", 0.9992, 0.8332, 0.5451], ["Ga", 0.0005, 0.3335, 0.5459], ["N", 0.0, 0.5, 0.5318], ["N", 0.1667, 0.8333, 0.5318], ["N", 0.0, 0.0, 0.5318], ["N", 0.1667, 0.3333, 0.5318], ["N", 0.3333, 0.6667, 0.5318], ["N", 0.3333, 0.1667, 0.5318], ["N", 0.5, 0.5, 0.5318], ["N", 0.6667, 0.8333, 0.5318], ["N", 0.5, 0.0, 0.5318], ["N", 0.6667, 0.3333, 0.5318], ["N", 0.8333, 0.6667, 0.5318], ["N", 0.8333, 0.1667, 0.5318], ["Ga", 0.0, 0.5, 0.4898], ["Ga", 0.1667, 0.8333, 0.4898], ["Ga", 0.0, 0.0, 0.4898], ["Ga", 0.1667, 0.3333, 0.4898], ["Ga", 0.3333, 0.6667, 0.4898], ["Ga", 0.3333, 0.1667, 0.4898], ["Ga", 0.5, 0.5, 0.4898], ["Ga", 0.6667, 0.8333, 0.4898], ["Ga", 0.5, 0.0, 0.4898], ["Ga", 0.6667, 0.3333, 0.4898], ["Ga", 0.8333, 0.6667, 0.4898], ["Ga", 0.8333, 0.1667, 0.4898], ["N", 0.1667, 0.6667, 0.4761], ["N", 0.3333, 1.0, 0.4761], ["N", 0.1667, 0.1667, 0.4761], ["N", 0.3333, 0.5, 0.4761], ["N", 0.5, 0.8333, 0.4761], ["N", 0.5, 0.3333, 0.4761], ["N", 0.6667, 0.6667, 0.4761], ["N", 0.8333, 1.0, 0.4761], ["N", 0.6667, 0.1667, 0.4761], ["N", 0.8333, 0.5, 0.4761], ["N", 0.0, 0.8333, 0.4761], ["N", 1.0, 0.3333, 0.4761], ["Ga", 0.1667, 0.6667, 0.4342], ["Ga", 0.3333, 1.0, 0.4342], ["Ga", 0.1667, 0.1667, 0.4342], ["Ga", 0.3333, 0.5, 0.4342], ["Ga", 0.5, 0.8333, 0.4342], ["Ga", 0.5, 0.3333, 0.4342], ["Ga", 0.6667, 0.6667, 0.4342], ["Ga", 0.8333, 1.0, 0.4342], ["Ga", 0.6667, 0.1667, 0.4342], ["Ga", 0.8333, 0.5, 0.4342], ["Ga", 0.0, 0.8333, 0.4342], ["Ga", 1.0, 0.3333, 0.4342], ["N", 0.0, 0.5, 0.4205], ["N", 0.1667, 0.8333, 0.4205], ["N", 0.0, 0.0, 0.4205], ["N", 0.1667, 0.3333, 0.4205], ["N", 0.3333, 0.6667, 0.4205], ["N", 0.3333, 0.1667, 0.4205], ["N", 0.5, 0.5, 0.4205], ["N", 0.6667, 0.8333, 0.4205], ["N", 0.5, 0.0, 0.4205], ["N", 0.6667, 0.3333, 0.4205], ["N", 0.8333, 0.6667, 0.4205], ["N", 0.8333, 0.1667, 0.4205], ["Ga", 0.0, 0.5, 0.3785], ["Ga", 0.1667, 0.8333, 0.3785], ["Ga", 0.0, 0.0, 0.3785], ["Ga", 0.1667, 0.3333, 0.3785], ["Ga", 0.3333, 0.6667, 0.3785], ["Ga", 0.3333, 0.1667, 0.3785], ["Ga", 0.5, 0.5, 0.3785], ["Ga", 0.6667, 0.8333, 0.3785], ["Ga", 0.5, 0.0, 0.3785], ["Ga", 0.6667, 0.3333, 0.3785], ["Ga", 0.8333, 0.6667, 0.3785], ["Ga", 0.8333, 0.1667, 0.3785], ["N", 0.1667, 0.6667, 0.3648], ["N", 0.3333, 1.0, 0.3648], ["N", 0.1667, 0.1667, 0.3648], ["N", 0.3333, 0.5, 0.3648], ["N", 0.5, 0.8333, 0.3648], ["N", 0.5, 0.3333, 0.3648], ["N", 0.6667, 0.6667, 0.3648], ["N", 0.8333, 1.0, 0.3648], ["N", 0.6667, 0.1667, 0.3648], ["N", 0.8333, 0.5, 0.3648], ["N", 0.0, 0.8333, 0.3648], ["N", 1.0, 0.3333, 0.3648], ["H", 0.3333, 1.0, 0.343], ["H", 0.1667, 0.1667, 0.343], ["H", 0.3333, 0.5, 0.343], ["H", 0.5, 0.8333, 0.343], ["H", 0.6667, 0.6667, 0.343], ["H", 0.6667, 0.1667, 0.343], ["H", 0.8333, 0.5, 0.343], ["H", 0.0, 0.8333, 0.343], ["H", 1.0, 0.3333, 0.343], ["Ga", 0.0175, 0.5015, 0.001], ["Ga", 0.1626, 0.8329, 0.0012], ["Ga", 0.0018, 0.0051, 0.9987], ["Ga", 0.1663, 0.3484, 0.0], ["Ga", 0.318, 0.6498, 0.001], ["Ga", 0.3373, 0.1759, 0.001], ["Ga", 0.5062, 0.5014, 0.9982], ["Ga", 0.6666, 0.8344, 0.9982], ["Ga", 0.4869, 0.9897, 0.9974], ["Ga", 0.6707, 0.3295, 0.0014], ["Ga", 0.8314, 0.663, 0.999], ["Ga", 0.8324, 0.1637, 0.9996], ["N", 0.1685, 0.6734, 0.0164], ["N", 0.3298, 0.0027, 0.0134], ["N", 0.1679, 0.1764, 0.0125], ["N", 0.3424, 0.4985, 0.0147], ["N", 0.4928, 0.8248, 0.0113], ["N", 0.5083, 0.3384, 0.0142], ["N", 0.669, 0.6694, 0.0128], ["N", 0.8317, 0.9982, 0.0132], ["N", 0.6604, 0.1561, 0.0128], ["N", 0.842, 0.5, 0.012], ["N", 0.9953, 0.8334, 0.0134], ["N", 0.9932, 0.3266, 0.0156], ["Ga", 0.167, 0.6678, 0.0569], ["Ga", 0.3333, 0.0003, 0.0553], ["Ga", 0.1664, 0.1683, 0.0549], ["Ga", 0.3351, 0.4995, 0.056], ["Ga", 0.4991, 0.8323, 0.0544], ["Ga", 0.501, 0.3348, 0.0557], ["Ga", 0.6668, 0.6673, 0.0549], ["Ga", 0.8332, 0.9997, 0.055], ["Ga", 0.6657, 0.1644, 0.055], ["Ga", 0.8353, 0.5007, 0.055], ["Ga", 0.9989, 0.8333, 0.0552], ["Ga", 0.9989, 0.3319, 0.0565], ["N", 0.0, 0.5, 0.0694], ["N", 0.1667, 0.8333, 0.0694], ["N", 0.0, 0.0, 0.0694], ["N", 0.1667, 0.3333, 0.0694], ["N", 0.3333, 0.6667, 0.0694], ["N", 0.3333, 0.1667, 0.0694], ["N", 0.5, 0.5, 0.0694], ["N", 0.6667, 0.8333, 0.0694], ["N", 0.5, 0.0, 0.0694], ["N", 0.6667, 0.3333, 0.0694], ["N", 0.8333, 0.6667, 0.0694], ["N", 0.8333, 0.1667, 0.0694], ["Ga", 0.0, 0.5, 0.1113], ["Ga", 0.1667, 0.8333, 0.1113], ["Ga", 0.0, 0.0, 0.1113], ["Ga", 0.1667, 0.3333, 0.1113], ["Ga", 0.3333, 0.6667, 0.1113], ["Ga", 0.3333, 0.1667, 0.1113], ["Ga", 0.5, 0.5, 0.1113], ["Ga", 0.6667, 0.8333, 0.1113], ["Ga", 0.5, 0.0, 0.1113], ["Ga", 0.6667, 0.3333, 0.1113], ["Ga", 0.8333, 0.6667, 0.1113], ["Ga", 0.8333, 0.1667, 0.1113], ["N", 0.1667, 0.6667, 0.125], ["N", 0.3333, 1.0, 0.125], ["N", 0.1667, 0.1667, 0.125], ["N", 0.3333, 0.5, 0.125], ["N", 0.5, 0.8333, 0.125], ["N", 0.5, 0.3333, 0.125], ["N", 0.6667, 0.6667, 0.125], ["N", 0.8333, 1.0, 0.125], ["N", 0.6667, 0.1667, 0.125], ["N", 0.8333, 0.5, 0.125], ["N", 0.0, 0.8333, 0.125], ["N", 1.0, 0.3333, 0.125], ["Ga", 0.1667, 0.6667, 0.1669], ["Ga", 0.3333, 1.0, 0.1669], ["Ga", 0.1667, 0.1667, 0.1669], ["Ga", 0.3333, 0.5, 0.1669], ["Ga", 0.5, 0.8333, 0.1669], ["Ga", 0.5, 0.3333, 0.1669], ["Ga", 0.6667, 0.6667, 0.1669], ["Ga", 0.8333, 1.0, 0.1669], ["Ga", 0.6667, 0.1667, 0.1669], ["Ga", 0.8333, 0.5, 0.1669], ["Ga", 0.0, 0.8333, 0.1669], ["Ga", 1.0, 0.3333, 0.1669], ["N", 0.0, 0.5, 0.1806], ["N", 0.1667, 0.8333, 0.1806], ["N", 0.0, 0.0, 0.1806], ["N", 0.1667, 0.3333, 0.1806], ["N", 0.3333, 0.6667, 0.1806], ["N", 0.3333, 0.1667, 0.1806], ["N", 0.5, 0.5, 0.1806], ["N", 0.6667, 0.8333, 0.1806], ["N", 0.5, 0.0, 0.1806], ["N", 0.6667, 0.3333, 0.1806], ["N", 0.8333, 0.6667, 0.1806], ["N", 0.8333, 0.1667, 0.1806], ["Ga", 0.0, 0.5, 0.2226], ["Ga", 0.1667, 0.8333, 0.2226], ["Ga", 0.0, 0.0, 0.2226], ["Ga", 0.1667, 0.3333, 0.2226], ["Ga", 0.3333, 0.6667, 0.2226], ["Ga", 0.3333, 0.1667, 0.2226], ["Ga", 0.5, 0.5, 0.2226], ["Ga", 0.6667, 0.8333, 0.2226], ["Ga", 0.5, 0.0, 0.2226], ["Ga", 0.6667, 0.3333, 0.2226], ["Ga", 0.8333, 0.6667, 0.2226], ["Ga", 0.8333, 0.1667, 0.2226], ["N", 0.1667, 0.6667, 0.2363], ["N", 0.3333, 1.0, 0.2363], ["N", 0.1667, 0.1667, 0.2363], ["N", 0.3333, 0.5, 0.2363], ["N", 0.5, 0.8333, 0.2363], ["N", 0.5, 0.3333, 0.2363], ["N", 0.6667, 0.6667, 0.2363], ["N", 0.8333, 1.0, 0.2363], ["N", 0.6667, 0.1667, 0.2363], ["N", 0.8333, 0.5, 0.2363], ["N", 0.0, 0.8333, 0.2363], ["N", 1.0, 0.3333, 0.2363], ["H", 0.3333, 1.0, 0.2581], ["H", 0.1667, 0.1667, 0.2581], ["H", 0.3333, 0.5, 0.2581], ["H", 0.5, 0.8333, 0.2581], ["H", 0.6667, 0.6667, 0.2581], ["H", 0.6667, 0.1667, 0.2581], ["H", 0.8333, 0.5, 0.2581], ["H", 0.0, 0.8333, 0.2581], ["H", 1.0, 0.3333, 0.2581], ["Zn", 0.9803, 0.3372, 0.6643], ["Zn", 0.7013, 0.3279, 0.8819], ["Sc", 0.8001, 0.5872, 0.8246], ["O", 0.654, 0.9848, 0.6893], ["Zn", 0.0964, 0.8201, 0.8423], ["O", 0.836, 0.6752, 0.6415], ["O", 0.8717, 0.4865, 0.7385], ["O", 0.8385, 0.1694, 0.6419], ["O", 0.2945, 0.9376, 0.8489], ["Zn", 0.5765, 0.7206, 0.8346], ["N", 0.879, 0.8585, 0.9091], ["Zn", 0.9132, 0.9519, 0.7213], ["Zn", 0.1067, 0.6411, 0.7874], ["Zn", 0.8684, 0.6501, 0.7208], ["O", 0.6577, 0.4227, 0.8508], ["O", 0.5008, 0.6707, 0.6892], ["O", 0.7583, 0.3764, 0.8065], ["N", 0.4566, 0.9719, 0.9561], ["Zn", 0.0124, 0.878, 0.7819], ["O", 0.7852, 0.0507, 0.8337], ["O", 0.163, 0.5026, 0.8641], ["Sc", 0.7203, 0.7644, 0.7684], ["Zn", 0.9194, 0.3701, 0.8282], ["Sc", 0.7704, 0.1251, 0.7206], ["O", 0.8416, 0.441, 0.9134], ["Sc", 0.2552, 0.5135, 0.8251], ["O", 0.1879, 0.6641, 0.7477], ["Zn", 0.3225, 0.6958, 0.8815], ["O", 0.5317, 0.5164, 0.9587], ["O", 0.9063, 0.8031, 0.7457], ["Zn", 0.0643, 0.2929, 0.8692], ["Zn", 0.0528, 0.539, 0.718], ["Zn", 0.4935, 0.3269, 0.6561], ["N", 0.1642, 0.498, 0.9742], ["O", 0.438, 0.5207, 0.8355], ["Zn", 0.1955, 0.1065, 0.9429], ["Zn", 0.2821, 0.8592, 0.9345], ["O", 0.6833, 0.5355, 0.7003], ["O", 0.4619, 0.8639, 0.7442], ["O", 0.8124, 0.6506, 0.9582], ["O", 0.516, 0.2178, 0.69], ["O", 0.7954, 0.2916, 0.6931], ["O", 0.7323, 0.0695, 0.9085], ["O", 0.1488, 0.8319, 0.6388], ["O", 0.3631, 0.2087, 0.9619], ["Zn", 0.3287, 0.1151, 0.7014], ["Sc", 0.6612, 0.3454, 0.7176], ["N", 0.4987, 0.5002, 0.6435], ["O", 0.8853, 0.1947, 0.7673], ["Sc", 0.9814, 0.8188, 0.9418], ["N", 0.1962, 0.6882, 0.9093], ["O", 0.1693, 0.2302, 0.7503], ["Sc", 0.3875, 0.6908, 0.7694], ["O", 0.949, 0.647, 0.8619], ["Zn", 0.4948, 0.4949, 0.719], ["Zn", 0.7961, 0.7074, 0.8828], ["Zn", 0.6571, 0.1733, 0.6623], ["O", 0.0025, 0.7234, 0.8051], ["Sc", 0.3894, 0.0979, 0.8822], ["Zn", 0.8452, 0.5104, 0.6595], ["O", 0.8845, 0.3229, 0.8665], ["Zn", 0.4992, 0.0442, 0.7596], ["O", 0.4925, 0.3538, 0.7476], ["Sc", 0.8459, 0.3573, 0.7707], ["O", 0.5377, 0.2562, 0.9092], ["Zn", 0.1822, 0.5778, 0.9399], ["O", 0.685, 0.5934, 0.7916], ["O", 0.3682, 0.236, 0.8607], ["Sc", 0.3341, 0.5008, 0.6651], ["Sc", 0.8194, 0.9974, 0.6636], ["Zn", 0.6092, 0.9699, 0.9392], ["Sc", 0.8921, 0.0458, 0.9282], ["O", 0.417, 0.2662, 0.8017], ["O", 0.9946, 0.6619, 0.6887], ["Sc", 0.7377, 0.0162, 0.7916], ["O", 0.6652, 0.8306, 0.6412], ["O", 0.7557, 0.7345, 0.8436], ["Zn", 0.8129, 0.292, 0.9384], ["Sc", 0.6381, 0.4479, 0.9352], ["O", 0.062, 0.983, 0.8484], ["Sc", 0.3089, 0.1693, 0.7628], ["O", 0.6788, 0.8561, 0.9575], ["O", 0.3001, 0.7151, 0.8075], ["O", 0.3312, 0.0287, 0.7397], ["O", 0.0076, 0.5054, 0.6419], ["O", 0.9877, 0.994, 0.6403], ["Zn", 0.8776, 0.9379, 0.8352], ["Sc", 0.008, 0.5375, 0.8855], ["Zn", 0.4921, 0.1543, 0.946], ["O", 0.3255, 0.6631, 0.6419], ["Zn", 0.2891, 0.8357, 0.7243], ["Zn", 0.166, 0.6818, 0.6602], ["O", 0.5533, 0.0613, 0.8001], ["Sc", 0.2263, 0.1553, 0.8288], ["O", 0.683, 0.3473, 0.6411], ["O", 0.2224, 0.0014, 0.9106], ["N", 0.0125, 0.0058, 0.9585], ["O", 0.6731, 0.319, 0.9616], ["O", 0.6221, 0.5608, 0.9013], ["O", 0.1395, 0.0623, 0.6938], ["Zn", 0.7251, 0.0917, 0.8687], ["Sc", 0.1418, 0.2592, 0.7099], ["Zn", 0.5734, 0.8182, 0.718], ["O", 0.1172, 0.4306, 0.6964], ["O", 0.3362, 0.366, 0.6956], ["O", 0.669, 0.2061, 0.7457], ["O", 0.1616, 0.3275, 0.6431], ["N", 0.3351, 0.1527, 0.6416], ["O", 0.4774, 0.7954, 0.8583], ["Sc", 0.0893, 0.2927, 0.7837], ["O", 0.8487, 0.1701, 0.9596], ["Sc", 0.6612, 0.6613, 0.6662], ["O", 0.8655, 0.9285, 0.793], ["Zn", 0.488, 0.8356, 0.6628], ["Zn", 0.5039, 0.4458, 0.8666], ["Sc", 0.4323, 0.901, 0.8291], ["Zn", 0.054, 0.9965, 0.8894], ["Zn", 0.1721, 0.1568, 0.6534], ["O", 0.3152, 0.8435, 0.6837], ["Zn", 0.3373, 0.9887, 0.6549], ["O", 0.5253, 0.6306, 0.7502], ["O", 0.9346, 0.124, 0.7006], ["Sc", 0.5694, 0.2445, 0.8234], ["O", 0.1756, 0.0443, 0.7922], ["O", 0.1366, 0.2776, 0.8267], ["O", 0.5679, 0.1274, 0.8583], ["Zn", 0.6668, 0.7003, 0.9376], ["O", 0.5135, 0.0043, 0.6401], ["O", 0.302, 0.4775, 0.7837], ["O", 0.7388, 0.9352, 0.743], ["Sc", 0.4845, 0.4641, 0.7834], ["O", 0.5788, 0.8055, 0.7956], ["O", 0.0445, 0.1695, 0.8989], ["N", 0.04, 0.443, 0.7965], ["O", 0.8371, 0.8379, 0.6861], ["Sc", 0.0004, 0.8382, 0.6652], ["O", 0.1328, 0.7978, 0.9625]]}, "definitions": "The barrier for holes is the channel's valence edge less the insulator's, and that for electrons is the insulator's conduction edge less the channel's. By our own rule, the glass's valence edge passes over one filled level for every 20 anions, which in oxides usually puts it 0.2 to 0.7 eV under the highest, and with nitrogen can put it further. Its conduction edge passes over up to as many empty levels that are spread over fewer than ten atoms.", "run_times": ["r²SCAN and HSE06 on the channel's crystal (4 atoms): 11 s on 16 vCPUs (Intel Xeon).", "melt, quench and vibrations of the glass with PET-MAD, 6 runs (124 atoms): 908 to 1,030 s each on 4 vCPUs (Intel Xeon).", "r²SCAN relaxation of the glass in the DFT code, 6 runs (124 atoms): 237 to 978 s each on 16 vCPUs (Intel Xeon).", "levels of the glass in the DFT code, once with HSE06 and twice with dielectric-dependent PBE0, 6 runs (124 atoms): 455 to 862 s each on 16 vCPUs (AMD EPYC, Intel Xeon).", "melt and quench of the insulator on the channel with PET-MAD, 10 runs (305 atoms): 1,320 to 2,034 s each on 16 vCPUs (AMD EPYC).", "r²SCAN relaxation of the stack in the DFT code, 10 runs (395 atoms): 341 to 749 s each on 16 vCPUs (AMD EPYC, Intel Xeon)."]}